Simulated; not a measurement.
{"property": "adsorption energy", "adsorbate": "Hf(NMe2)4", "adsorbate_name": "tetrakis(dimethylamido)hafnium", "adsorbate_formula": "C8H24HfN4", "surface": "Ru(0001), with a full layer of H in fcc hollows", "series": ["Adsorption of compounds of Hf on Ru(0001), with a full layer of H in fcc hollows, changing the ligands", "Adsorption of the compounds M(NMe2)4 on Ru(0001), with a full layer of H in fcc hollows, changing the central atom M", "Adsorption of Hf(NMe2)4 on Ru(0001), changing how the surface is ended"], "definition": "The energy of the slab with one adsorbate, less those of the relaxed clean slab and the free adsorbate, so that a negative one means binding. It has no zero-point, thermal or spin–orbit term.", "method": "Plane-wave PAW DFT, with a dipole correction and Gaussian smearing of 0.2 eV, extrapolated to none. r²SCAN+rVV10 relaxed the slabs at a cutoff of 570 eV with a shifted 2×2 mesh, and their energies are single points with a shifted 3×3 mesh. rev-vdW-DF2 and vdW-DF2 each relaxed the lowest structure and its references again, with no search of its own (so a looser form may be lower in it) and with the slab scaled to its own lattice, at 510 eV (570 for vdW-DF2). The free adsorbate is in a box, at Γ with 0.01 eV of smearing, relaxed from a conformer that the learned potential OrbMol chose. The DFT code's cutoffs are the middle of a smooth edge, and its single points have its search for lower electronic states. The slab's runs have no spin.", "slab": "The slab was cut from the bulk crystal, with 4 atomic layers. The lowest 2 are held at the bulk's places. Its cell has 64 Ru and 16 H, and one adsorbate on one side, which is 0.99 per nm².", "search": "The learned potential PET-MAD with D3 and another learned potential proposed poses from 240 starts and 48 further moves. DFT took a few steps in 13 trials, and went on to relax 4. The search was for the whole molecule, and didn't look for its reactions, whose products may lie much lower. Starts were put in contact, so a barrier may lie between the gas and a structure here.", "known_errors": "This sort of face wasn't checked against measurements. On others r²SCAN+rVV10 mostly bound small adsorbates too strongly, with mean errors of 23% for atoms, radicals and CO on bare metals, 31% for other molecules there and 41% on bare conducting compounds. Against the RPA on its own structures, on Cu, Ru, Mo and TiN, r²SCAN+rVV10 bound molecules more strongly by 0.42 eV on average (44%, in 38 cases), and atoms and radicals by 0.45 eV (12%, in 17). rev-vdW-DF2 did so by 21% and 13%. In 70 random cases, two searches that were at least as thorough as this one differed by over 0.05 eV in five (by up to 1.2 eV, or about 50%), and in a sixth only one of them found a minimum with the molecule whole. So a lower structure is missed in a few per cent or more. In 25 cases, 1.3 to 2 times the area moved the energy by 0.02 eV on average (1%), and 0.19 at most. On ten metallic faces two more held layers moved CO's and O's energies by 0.06 eV on average (2%), and by 0.13 at most.", "adsorption_energy_eV": {"r²SCAN+rVV10": -1.17, "rev-vdW-DF2": -0.94, "vdW-DF2": -0.81}, "agreement": "The 3 functionals agree on the sign. They span 0.36 eV, or 31% of r²SCAN+rVV10's value.", "lower_product_from_another_start": {"about": "So in r²SCAN+rVV10 the whole adsorbate is at best metastable. The barrier to this wasn't calculated and may be high, and other products may lie lower.", "binding": "It has become C8H25HfN4 (with H from the slab, bonded to the surface's Ru). Within the slab 3 Ru–H bonds opened.", "energy_from_the_same_zero_eV": {"r²SCAN+rVV10": -1.61, "rev-vdW-DF2": -1.32, "vdW-DF2": null}, "why_null": {"vdW-DF2": "It didn't keep this form in that functional. It is split into C6H18HfN3 (bonded to the surface's H and Ru) and C2H7N (with H from the slab, with no bond to the surface). Within the adsorbate 1 Hf–N bond opened. Within the slab 3 Ru–H bonds opened."}}, "log10_of_the_desorption_rate_per_s": {"about": "Only an estimate, which takes the binding energy for the barrier. Its prefactor of 1e16 per second is assumed, and could be off by two or three powers of ten. Each 0.1 eV of error in the energy is about another, and r²SCAN+rVV10 mostly binds too strongly, so the true rate is probably higher, and may lie outside the range. A reaction may come first.", "150 °C": {"r²SCAN+rVV10": 2, "range_over_the_functionals": [2, 6]}, "300 °C": {"r²SCAN+rVV10": 6, "range_over_the_functionals": [6, 9]}}, "in_r²SCAN+rVV10": {"geometry": {"about": "A bond here is a distance within 0.4 Å of the sum of two covalent radii, or 0.3 Å with H.", "binding": "No atom of it is within bonding distance of the surface, and it has no ordinary hydrogen bond.", "pair_that_comes_nearest_to_a_bond_ang": {"adsorbate Hf to surface Ru": 4.01}, "height_of_its_lowest_N_over_the_outermost_Ru_ang": 3.43, "its_most_changed_bonds_free_and_adsorbed_ang": {"Hf–N": [[2.034, 2.071], [2.034, 2.059], [2.035, 2.041], [2.034, 2.039]]}, "largest_move_in_the_slab_but_for_H_ang": {"Ru": 0.03}, "shortest_distance_to_its_periodic_images_ang": 3.26}, "parts_of_the_energy_eV": {"straining_the_slab": 0.02, "straining_the_adsorbate": 0.56, "between_its_periodic_images_without_the_slab": -0.06, "joining_the_two_in_those_shapes": -1.69}, "rVV10's_term_within_the_whole_eV": -1.11, "bader_charges_e": {"net_on_the_adsorbate's_atoms": 0.22}, "dipole_of_the_free_adsorbate_debye": 0.01, "work_function_clean_and_covered_eV": [5.08, 4.08], "d_band_centre_of_the_clean_site_from_the_fermi_level_eV": {"Ru": -1.82}, "other_relaxed_structures": [{"binding": "No atom of it is within bonding distance of the surface, and it has no ordinary hydrogen bond.", "energy_from_the_same_zero_eV": -1.14}], "structure": {"about": "In Å, from the slab's nearest atom, with z along the outward normal.", "cell_ang": [[10.788, 0.0, 0.0], [-5.394, 9.343, 0.0], [0.0, 0.0, 31.0]], "adsorbate": ["Hf 2.67 1.61 2.73", "C -0.20 1.17 2.77", "N 1.00 0.43 2.46", "C 0.75 -0.99 2.55", "H -0.99 1.00 2.02", "H -0.61 0.89 3.76", "H -0.02 2.25 2.79", "H 0.48 -1.28 3.58", "H 1.62 -1.57 2.24", "H -0.08 -1.29 1.89", "C 3.79 4.32 2.82", "N 2.53 3.64 2.57", "C 1.44 4.58 2.60", "H 3.75 4.92 3.74", "H 4.61 3.61 2.93", "H 4.05 4.99 1.99", "H 0.50 4.11 2.29", "H 1.62 5.41 1.90", "H 1.30 5.01 3.60", "C 2.63 0.31 5.46", "N 2.63 1.59 4.77", "C 2.57 2.68 5.71", "H 2.64 -0.52 4.75", "H 1.73 0.19 6.08", "H 3.50 0.20 6.12", "H 2.54 3.64 5.20", "H 1.68 2.61 6.36", "H 3.44 2.69 6.39", "C 4.52 -0.73 2.67", "N 4.50 0.70 2.42", "C 5.83 1.24 2.57", "H 3.53 -1.17 2.58", "H 5.16 -1.25 1.93", "H 4.91 -0.97 3.67", "H 5.88 2.27 2.20", "H 6.16 1.22 3.62", "H 6.56 0.66 1.99"], "nearest_atoms_of_the_slab": ["H 0.00 0.00 0.00", "H 5.44 -0.01 0.00", "H 2.73 4.69 0.00", "H 6.77 2.35 0.01", "H 1.38 -2.34 0.01", "H 0.01 4.67 0.01", "H 5.43 4.67 0.02", "H -1.32 2.35 0.02", "H 4.07 -2.34 0.02", "H 1.38 7.02 0.02", "H -1.34 -2.34 0.02", "H 8.12 -0.01 0.02", "H 4.09 2.37 0.04", "H 2.72 -0.04 0.03", "Ru 0.02 -1.56 -1.02", "Ru 1.37 5.46 -1.02", "H 1.35 2.36 0.04", "Ru 5.42 -1.55 -1.02", "Ru 6.77 0.78 -1.02", "Ru 4.07 5.46 -1.01", "Ru -1.33 0.78 -1.02", "Ru 5.42 3.12 -1.01", "Ru 4.07 0.78 -0.98", "Ru 2.72 -1.56 -1.01", "Ru 1.37 0.78 -0.98", "Ru 0.02 3.12 -1.01", "Ru 2.72 3.12 -0.99"]}}, "as_the_other_functionals_relaxed_it": {"rev-vdW-DF2": {"lattice_longer_by_percent": 0.5, "distance_from_its_Hf_to_Ru_ang": 4.18}, "vdW-DF2": {"lattice_longer_by_percent": 3.6, "distance_from_its_H_to_Ru_ang": 3.12}}, "orbital_levels_from_the_vacuum_eV": {"about": "An empty level within 1.2 eV of the vacuum is left out.", "r²SCAN+rVV10": {"free_adsorbate": {"highest_filled": -4.74}}}, "runs_below": "They are those on the slab with its adsorbate, and any that ran out of memory. The references' had like inputs, and are left out with their warnings. The first steps were stopped after six on purpose, which the DFT code can call a failure.", "run_times": ["run in the DFT code that needed more memory, 2 runs: 73 to 829 s each on 8 vCPUs (AMD EPYC, Intel Xeon).", "relaxations with a learned potential, and not DFT (117 atoms): 43 s on one shared H100.", "search for poses with the learned potential PET-MAD-S 1.6.0 and D3 (117 atoms): 1,984 s on 16 vCPUs (AMD EPYC).", "r²SCAN+rVV10 first steps from several poses in the DFT code, 4 runs (117 atoms): 801 to 1,471 s each on 8 vCPUs (AMD EPYC, Intel Xeon).", "r²SCAN+rVV10 relaxation, 4 runs (117 atoms): 471 to 858 s each on 8 vCPUs (AMD EPYC).", "r²SCAN+rVV10 single point (117 atoms): 256 s on 16 vCPUs (AMD EPYC).", "r²SCAN+rVV10 single point, 2 runs (117 atoms): 693 to 717 s each on 8 vCPUs (Intel Xeon).", "rev-vdW-DF2 relaxation, 2 runs (117 atoms): 522 to 671 s each on 8 vCPUs (AMD EPYC, Intel Xeon).", "rev-vdW-DF2 single point, 2 runs (117 atoms): 78 to 131 s each on 16 vCPUs (AMD EPYC, Intel Xeon).", "vdW-DF2 relaxation, 2 runs (117 atoms): 720 to 919 s each on 8 vCPUs (AMD EPYC, Intel Xeon).", "vdW-DF2 single point, 2 runs (117 atoms): 111 to 153 s each on 16 vCPUs (AMD EPYC, Intel Xeon)."]}